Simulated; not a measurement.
{"formula": "TiMnRhSi", "space_group": "F-43m", "property": "band gap", "method": {"name": "HSE06, without phonons or spin–orbit coupling, but for the values that name the coupling", "program": "dft", "known_error": "In our tests on eight compounds of Cr, Fe, Co or Ni without moments, HSE06's gap was always wider than the measured one, by 0.5 to 2.3 eV, about as much as it lay above plain r²SCAN's."}, "notes": ["In our tests on eight semiconductors of Ru or Ir, HSE06's gaps were 0.3 eV wider than measured on average, and r²SCAN's were the nearer in six."], "values": {"band_gap_eV": 1.35, "gap_type": "indirect", "valence_top_at": "Γ", "conduction_bottom_at": "X", "least_direct_gap_eV": 1.78, "least_direct_gap_at": "Γ", "band_gap_with_spin_orbit_eV": 1.35}, "structure": {"cell": {"a": 5.856}, "sites": [["Ti", "4a", 0, 0, 0], ["Mn", "4c", 0.25, 0.25, 0.25], ["Rh", "4d", 0.75, 0.75, 0.75], ["Si", "4b", 0.5, 0.5, 0.5]], "relaxed_in": "r²SCAN", "starting_structure": "a calculated one from the Open Quantum Materials Database"}, "ground_state": {"method": "r²SCAN", "program": "dft", "energy_above_hull_meV_per_atom": 65, "band_gap_eV": 0.62, "magnetic_order": "none"}, "notes_on_the_results": {"notes": ["Spin–orbit coupling doesn't change the gap in r²SCAN on this structure, and so is taken not to change HSE06's."]}, "run_times": {"this_property": ["HSE06 single point with band energies (4 atoms, 7×7×7 k-mesh, bands at 4 k-points): 13 s on 16 vCPUs (AMD EPYC).", "r²SCAN+SOC single point with band energies (4 atoms, 7×7×7 k-mesh, with a search for the band edges over many further k-points): 7 s on 4 vCPUs (AMD EPYC).", "Together these used 3.9 vCPU-minutes.", "Of these, the runs added for a study of the band edges with spin–orbit coupling (methods run: r²SCAN+SOC) used 28 vCPU-seconds.", "A calculation may also rest on runs that weren't added for it."]}}